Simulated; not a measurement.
{"formula": "VBO3", "space_group": "P2_1/m", "property": "refractive index and optical absorption", "method": {"name": "r²SCAN+U by independent particles, moved to HSE06's gap, without excitons, local fields, phonons or spin–orbit coupling", "program": "dft", "known_error": "We have no test on magnets, and in our tests on 54 other crystals with direct gaps over 1.2 eV, it missed the refractive index measured below the gap by 3% on average."}, "notes": ["In a magnet one shift for all transitions is crude, and those within an ion's own shell, which colour many such crystals, are missing.", "The onsets share the error of HSE06's gap. In our tests on seven magnetic oxides of Ti or V, HSE06's gap was 0.9 to 2.2 eV wider than the measured one.", "Coordinates of k are in the reciprocal axes of the conventional cell.", "The remaining notes are on the crystal's structure and ground state.", "In our tests on oxides, the gap in r²SCAN with a U missed measured ones by 0.5 eV on average, and was about as often too wide as too narrow.", "r²SCAN+U can choose the wrong magnetic order, or give one to a crystal that really has none.", "With a U, an order of the d orbitals can distort a crystal far more than it really does."], "structure": {"cell": {"a": 3.131, "b": 7.257, "c": 4.397, "beta": 108.57}, "sites": [["V", "2a", 0, 0, 0], ["B", "2e", 0.2757, 0.25, 0.562], ["O", "2e", 0.1075, 0.25, 0.2352], ["O", "4f", 0.3612, 0.0885, 0.735]], "relaxed_in": "r²SCAN+U (U = 1 eV on V)", "starting_structure": "a calculated one from the Alexandria database"}, "values": {"refractive_index_at_long_wavelengths": 1.97, "electronic_permittivity": 3.88, "refractive_index_at_589_nm": 2.04, "refractive_index_at_589_nm_by_polarisation": {"at 52° from a": 1.92, "along b": 2.05, "at 33° from c": 2.14}, "birefringence_at_long_wavelengths": 0.167, "birefringence_at_589_nm": 0.219, "abbe_number": 15, "onset_of_direct_absorption_at_1_per_μm_eV": 3.09, "onset_above_band_gap_eV": 0.08, "onset_of_direct_absorption_at_10_per_μm_eV": 3.17, "direct_absorption_at_589_nm_per_μm": 0, "efficiency_of_an_ideal_solar_cell_0.5_μm_thick_by_direct_absorption_percent": 3.6}, "ground_state": {"method": "r²SCAN+U", "program": "dft", "energy_above_hull_meV_per_atom": 45, "magnetic_order": "ferromagnetic"}, "notes_on_the_results": {"notes": ["Every transition is moved up by 1.48 eV, which makes the least direct gap 3.05 eV, as in HSE06. The band gap in HSE06 is 3.01 eV, and without phonons nothing is absorbed between the two.", "The transition across r²SCAN+U's least direct gap, at a point near k = (0.03, 0.25, 0.43), is weak: its Kane energy 2|p|²/m is 0.01 eV, as a mean over polarisations. No transition at that point up to 3.0 eV higher has a mean Kane energy of 1 eV.", "Some polarisation reaches 1 per μm at 3.05 eV, and at 3.17 eV all of them do, a spread of 0.11 eV. The first polarisation lies at 19° from a and the last at 36° from c, 89° apart.", "Up to 10 eV, the mean ε₂, smoothed by 0.1 eV, has peaks of 2.2 at 3.3 eV, 2.7 at 5.3 eV, 2.2 at 6.1 eV and 4.4 at 9.1 eV.", "Sunlight (AM1.5G) offers 1.8 mA/cm² above the band gap of 3.01 eV, of which a film 500 nm thick on a mirror, with no reflection at its front, absorbs 1.4. With only the radiative loss of a perfect absorber with that gap, a film's efficiency would be 3.6%.", "The remaining notes are on the crystal's structure and ground state.", "The crystal's relaxation began in space group Cmcm with 10 atoms in the primitive cell, and didn't keep that symmetry.", "The crystal lies 45 meV per atom above another structure of this formula, a measured one (COD 7209472) in space group R-3c."]}, "run_times": {"this_property": ["HSE06 single point with band energies (10 atoms, 90 k-points, bands at 12 k-points, spin-polarised): 32 s on 16 vCPUs (AMD EPYC).", "r²SCAN+U single point with independent-particle optics (10 atoms, 512 k-points, 71 bands, k·p interpolation between the k-points, spin-polarised): 38 s on 16 vCPUs (AMD EPYC).", "r²SCAN+U single point with independent-particle optics (10 atoms, 512 k-points, 1 k-point for the optics, 24 empty bands, spin-polarised): 31 s on 16 vCPUs (AMD EPYC).", "Together these used 27 vCPU-minutes."]}}